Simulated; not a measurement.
{"formula": "NaLuS2", "space_group": "R-3m", "property": "point defect", "of": {"defect": "S vacancy"}, "method": {"name": "DD-RSH-CAM supercell at one k-point, with the atoms held where r²SCAN left them after a search in PBEsol, and corrected for its size", "program": "VASP 6.6.1, with our DFT code for the band gap and the permittivities, and pydefect 0.10.1 for the correction", "known_error": "Seven anion vacancies' levels were 0.2 eV from measured ones on average."}, "notes": ["Charges from +2 to 0 were calculated, in a supercell of 48 atoms whose images lie 10.4 Å apart. There, at one mean-value k-point, away from Γ, VASP relaxed six defect structures with PBEsol, and then, with r²SCAN, the best at each charge that the defect held. A relaxation stops, often at its first step in the second functional, once it is predicted to gain under 4 meV more in the first or 8 meV in the second, and that gain is counted. One that runs out of steps may have up to 50 meV left. The size correction (after Kumagai and Oba) uses a static permittivity of 8.2 to 14.1 by axis.", "The remaining notes are on the crystal's structure and ground state.", "The gap in r²SCAN is typically 20 to 30% too narrow, by our tests."], "caution": "Some of these results are doubtful; see the notes after them.", "structure": {"cell": {"a": 3.886, "c": 19.825}, "sites": [["Na", "3a", 0, 0, 0], ["Lu", "3b", 0, 0, 0.5], ["S", "6c", 0, 0, 0.2414]], "relaxed_in": "r²SCAN", "starting_structure": "a measured one from the Crystallography Open Database"}, "values": {"host_band_gap_eV": 4.01, "stable_charges": [2, 1, 0], "further_charges_may_be_stable": true, "transition_levels": [{"charges": "+2/+1", "above_valence_band_eV": 2.22, "below_conduction_band_eV": 1.79}, {"charges": "+1/0", "above_valence_band_eV": 3.01, "below_conduction_band_eV": 1.0}]}, "ground_state": {"method": "r²SCAN", "program": "our DFT code", "energy_above_hull_meV_per_atom": 0, "magnetic_order": "none"}, "notes_on_the_results": {"notes": ["VASP then ran DD-RSH-CAM on three of the defect's structures and on the perfect cell, with the atoms held. Those are the states that were stable in r²SCAN or might become so, and the hybrid hasn't tested any other charge. The valence-band top is the perfect cell's highest level, moved by r²SCAN's step from its k-point to the true top, and the gap of 4.0 eV is DD-RSH-CAM's by our DFT code. DD-RSH-CAM's share of exact exchange falls from 100% at short range to 21% at long range, which is the inverse of the crystal's electronic permittivity, and is half way between at 0.4 Å.", "As the Fermi level rises through the gap, the defect's charge goes from +2 to +1, then 0. (+2/+1) lies 2.22 eV above the valence-band top and 1.79 eV below the conduction-band bottom. (+1/0) lies 3.01 eV above the valence-band top and 1.00 eV below the conduction-band bottom. No negative state was found to be stable in the gap.", "Counting from the valence-band top, the study from r²SCAN's energies, in HSE06's gap of 3.3 eV, has (+2/+1) at 1.81 eV; (+1/0) at 2.62 eV. That puts (+2/+1) 1.47 eV and (+1/0) 0.66 eV below HSE06's conduction-band bottom.", "At a charge of +2, its 3 nearest Lu (at first 2.69 Å away) move about 0.3 Å outwards, and its 3 nearest Na (at first 2.89 Å away) move about 0.2 Å outwards. At a charge of +1, with one unpaired electron and 66% of the atoms' spin on three Lu, its 3 nearest Lu (at first 2.69 Å away) move about 0.1 Å outwards, and its 3 nearest Na (at first 2.89 Å away) move about 0.1 Å outwards. At a charge of 0, its 3 nearest Lu (at first 2.69 Å away) move about 0.05 Å inwards, and its 3 nearest Na (at first 2.89 Å away) move about 0.05 Å inwards.", "No run was made at a negative charge, since the search stops where PBEsol shows no level of the defect's own for more electrons, so such a state isn't ruled out."]}, "run_times": {"this_property": ["Our DFT code, r²SCAN DFPT permittivity and Born charges with their ground state (4 atoms, 108 k-points, further k-points of its own for the field's response): 9 s on 4 vCPUs (AMD EPYC).", "Our DFT code, RPA@r²SCAN dielectric matrix at one q-point with its ground state (4 atoms, 4 k-points, 776 empty bands, 150 eV screening cutoff): 4 s on 4 vCPUs (AMD EPYC).", "Our DFT code, DD-RSH-CAM single point (4 atoms, 108 k-points): 27 s on 16 vCPUs (AMD EPYC).", "Our DFT code, r²SCAN single point (4 atoms, 108 k-points): 4 s on 4 vCPUs (Intel Xeon).", "Our DFT code, HSE06 single point (4 atoms, 108 k-points): 8 s on 16 vCPUs (AMD EPYC).", "Our DFT code, r²SCAN single point with band energies (4 atoms, 256 k-points, bands at 4 k-points): 8 s on 4 vCPUs (Intel Xeon).", "Our DFT code, r²SCAN DFPT Γ-point phonons, permittivity and Born charges with their ground state (4 atoms, 108 k-points, further k-points of its own for the field's response): 42 s on 4 vCPUs (Intel Xeon).", "pydefect, finite-size charge corrections, 8 runs: 2 to 3 s each on 4 vCPUs, summing to 17 s.", "Its runs, timed or not, include those on the perfect crystal, and the semilocal search for the defect's structures."]}}